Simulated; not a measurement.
{"formula": "TlErF4", "space_group": "Cmcm", "property": "Bader charges", "method": {"name": "r²SCAN, with Bader's analysis of the density", "program": "our DFT code", "known_error": "In our tests on ten compounds of lanthanides with 4f in the core, our DFT code's charge on the lanthanide was 0.03 to 0.08 e higher than VASP's, and no other element's differed by more."}, "notes": ["A Bader charge is not an oxidation state: in a salt it's usually smaller, and in an alloy it also counts how the atoms share the space.", "Our own script averages the atoms' charges, and gives any maximum of the density on a bond between two like atoms of a non-metal or metalloid to those atoms.", "The values leave out spin–orbit coupling.", "The remaining notes are on the crystal's structure and ground state.", "Er is calculated as trivalent, with its 4f electrons held in the core, so their moment and levels are left out. Its PAW file is pslibrary's, regenerated with an added f projector that was set by agreement with VASP.", "The gap in r²SCAN is usually too narrow, but the 4f levels that are left out, above all Pr's and Tb's, can really lie inside a wide gap, and make the real one narrower still.", "With spin–orbit coupling a gap in r²SCAN is usually too narrow, so it needn't be nearer the real one than the gap without.", "The ground state's values with spin–orbit coupling are our DFT code's without it, plus the changes that VASP finds in r²SCAN, since our DFT code can't add it with our PAW files that hold 4f electrons in the core."], "caution": "The crystal's structure or ground state is in some doubt; see the notes after the results.", "structure": {"cell": {"a": 4.304, "b": 13.144, "c": 8.328}, "sites": [["Tl", "4c", 0, 0.2706, 0.25], ["Er", "4a", 0, 0, 0], ["F", "4b", 0, 0.5, 0], ["F", "4c", 0, 0.0434, 0.25], ["F", "8f", 0, 0.1562, 0.5615]], "relaxed_in": "r²SCAN", "starting_structure": "a calculated one, made by putting other elements into a structure from the Materials Project or the Crystallography Open Database and relaxing it with the learned potential PET-OMat"}, "values": {"mean_charges_e": {"Tl": 0.9, "Er": 2.37, "F": -0.82}, "mean_basin_volumes_Å3": {"Tl": 31.8, "Er": 12.6, "F": 17.2}}, "ground_state": {"method": "r²SCAN", "program": "our DFT code", "energy_above_hull_meV_per_atom": 84, "magnetic_order_without_4f_moments": "none"}, "notes_on_the_results": {"notes": ["The basins leave out 4% of the cell, where the density is under 0.001 electrons per bohr³.", "The remaining notes are on the crystal's structure and ground state.", "Another structure of this formula, one from Alexandria in space group Cmcm too but with its atoms arranged differently, lies 15 meV per atom below the crystal.", "The ground state's band edges weren't searched for again with spin–orbit coupling, so its gap with that may be too wide."]}, "run_times": {"this_property": ["Our DFT code, r²SCAN single point with Bader charges (12 atoms, 162 k-points): 22 s on 4 vCPUs (Intel Xeon)."]}}